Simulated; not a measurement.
{"formula": "K3Sc2USe6", "space_group": "C2/m", "property": "orbital make-up of the electronic states", "method": {"name": "r²SCAN+rVV10, with Löwdin's projections of the states", "program": "our DFT code", "known_error": "In our tests on 61 crystals, our DFT code and VASP agreed within 0.05 eV on a centre and 1 point on a share nine times in ten, but another choice of orbitals often changes a share by 10 to 60% of itself, and typically moves a centre by 0.1 eV, or by 0.3 for an early metal's d and 0.7 for a metal's p."}, "notes": ["Our DFT code projects the states on free atoms' orbitals, made orthogonal by Löwdin's method, and our own script averages over energy, so counts and shares are approximate.", "A shell's centre is the mean energy of the middle 80% of its filled states, over all its element's atoms, and its marks are the means around their 10% and 90% points. Its count includes its share of the bonds, so a formally empty shell has one too.", "Energies are from the valence-band top, and states are counted down to −12 eV, or −17 for K 3p, Sc 3d, U 6d and Se 4p. A shell may have gaps between its marks, so its centre is a mean and needn't be a level. Weight in a distant band can pull a mark far out, and the centre too.", "In reality the 5f states of U are much changed by spin–orbit coupling and by correlation, which are left out, so their figures are only a rough guide.", "The shares of the highest filled and the lowest empty state are means over any states that are degenerate with them. Those within 0.3 eV can differ, since a flatter band nearby can outweigh that state.", "The rest of the states lies in shells that aren't named, such as most elements' outer s, or in no orbital, as between the atoms. Most metals' empty p shells aren't projected on, so their neighbours' counts and shares take in part of that weight.", "The d shells of Sc and U are wide enough to take in part of the neighbours' states, so their weight in the filled states can be too high.", "These states are calculated without spin–orbit coupling, which would split Se 4p.", "The remaining notes are on the crystal's structure and ground state.", "A partly filled 5f shell has several states in r²SCAN, and a calculation can end in one that is up to 0.1 eV per atom above the lowest, with another gap and another ranking of the magnetic orders.", "The ground state's moments on uranium are the spins alone, without the orbital moments that spin–orbit coupling brings. The real moments on uranium, and their order, may be quite different, or they may vanish.", "r²SCAN puts the filled 5f levels of uranium too high and the empty ones too low, so the real gap may be much wider than r²SCAN's.", "r²SCAN+rVV10 can choose the wrong magnetic order, or give one to a crystal that really has none."], "caution": "The crystal's structure or ground state is in some doubt; see the notes after the results.", "structure": {"cell": {"a": 7.081, "b": 12.268, "c": 7.906, "beta": 107.45}, "sites": [["K", "2a", 0, 0, 0], ["K", "4g", 0, 0.3373, 0], ["Sc", "4h", 0, 0.1672, 0.5], ["U", "2d", 0, 0.5, 0.5], ["Se", "4i", 0.2159, 0, 0.7015], ["Se", "8j", 0.2435, 0.3243, 0.7028]], "relaxed_in": "r²SCAN+rVV10", "starting_structure": "a calculated one from the Alexandria database"}, "values": {"filled_shells": {"K 3p": {"electrons_per_atom": 6.0, "centre_eV": -15.0, "lower_mark_eV": -15.2, "upper_mark_eV": -14.7}, "Sc 3d": {"electrons_per_atom": 1.6, "centre_eV": null, "lower_mark_eV": null, "upper_mark_eV": -2.0}, "U 6d": {"electrons_per_atom": 2.0, "centre_eV": null, "lower_mark_eV": null, "upper_mark_eV": -2.9}, "U 5f": {"electrons_per_atom": 3.2, "centre_eV": -0.23, "lower_mark_eV": -2.3, "upper_mark_eV": 0.0}, "Se 4p": {"electrons_per_atom": 4.9, "centre_eV": -3.37, "lower_mark_eV": -4.6, "upper_mark_eV": -2.3}}, "shares_within_0.3_eV_of_the_valence_band_top_percent": {"U 5f": 88, "Sc 3d": 6, "Se 4p": 4, "the rest": 1}, "shares_within_0.3_eV_of_the_conduction_band_bottom_percent": {"Sc 3d": 60, "U 6d": 18, "Se 4p": 7, "U 5f": 3, "the rest": 12}, "shares_of_the_highest_filled_state_percent": {"U 5f": 90, "Se 4p": 6, "Sc 3d": 3, "the rest": 1}, "shares_of_the_lowest_empty_state_percent": {"Sc 3d": 58, "U 6d": 22, "Se 4p": 5, "the rest": 14}}, "ground_state": {"method": "r²SCAN+rVV10", "program": "our DFT code", "energy_above_hull_meV_per_atom": 13, "magnetic_order": "antiferromagnetic", "kind_of_order_is_decided_in_this_method": false}, "notes_on_the_results": {"notes": ["Part of Sc 3d lies far down, among the s bands, which pull its lower mark down to −8.7 eV, and can pull its centre too, which comes out at −3.51 eV, so neither is given as a value.", "Part of U 6d lies far down, among the s bands, which pull its lower mark down to −13.4 eV, and can pull its centre too, which comes out at −5.11 eV, so neither is given as a value.", "The highest energy at which K 3p holds most of the states is −14.87 eV, and the next band begins 0.70 eV above that.", "The remaining notes are on the crystal's structure and ground state.", "The magnetic order is undecided, since the lowest states are too close to rank with confidence.", "The gap depends on the order: in r²SCAN+rVV10 and on the same k-points, another state, with a net moment of 3.0 μB per formula unit, has no gap."]}, "run_times": {"this_property": ["Our DFT code, r²SCAN+rVV10 single point with density of states, with its SCF unconverged (24 atoms, 60 k-points, 336-point k-mesh for the density of states, spin-polarised): 13 min on 16 vCPUs (Intel Xeon).", "Our DFT code, r²SCAN+rVV10 single point with density of states (24 atoms, 60 k-points, 336-point k-mesh for the density of states, spin-polarised): 19 min on 32 vCPUs (Intel Xeon).", "Together these used 14 vCPU-hours."]}}